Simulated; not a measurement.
{"capacitor": "A film of polar (Pca2₁) ZrO₂ (001), 10 cation planes thick, at the polar bulk's lattice, between Ti-ended TiN(111) electrodes", "model": "It's a periodic stack at 0 K, which starts as one domain with abrupt, coherent interfaces, though the search may move their outermost anions. One slab of the electrode joins the film's top to the next image's bottom, which shorts the capacitor. The cell's area is 80.0 Å², each plane has 6 of the film's cations, and the electrodes are strained onto it. Unless a change is named, the film starts stoichiometric, with each face ending in half of a plane of O, one for each outermost cation. Polarisation is counted from the cubic fluorite's, with every O kept between its two planes of cations.", "method": "Plane-wave PAW DFT in VASP 6.6.1 at 520 eV, with 2 irreducible k-points, Gaussian smearing of 0.15 eV and no spin. For each face the learned potential PET-MAD proposed structures, from a basin-hopping search of the registry and the outermost atoms' places, at one orientation of the electrode. Where it found several low ones, they were ranked by three DFT steps each, in a film of 6 cation planes whose middle was held as in the bulk. The whole stack's atoms and its third cell vector were then relaxed in r²SCAN+rVV10, with PET-MAD proposing the steps. Every other method is a single point on that structure. A barrier is the distance from the Fermi level to the film's band edge, extrapolated to its outermost cations along the straight line of the electrostatic potential at its middle's atoms, whose slope is the field. In a polar (001) fluorite that line is fitted with a tail from each face, which falls to 31% a plane, so its field is the one that the middle would have without the faces' distortions. r²SCAN+rVV10's edges are those of a crystal that repeats the film's middle, on a Γ-centred mesh and without spin–orbit coupling. Each other method's edges are those, moved by its difference from r²SCAN+rVV10 in the bulk. r²SCAN+rVV10, PBEsol, LDA and RPBE, whose gaps are too small, are each self-consistent in the whole stack, as is TASK, whose gap is wider. The values with HSE06's edges keep r²SCAN+rVV10's potential and Fermi level in the stack. The polarisation is the Berry phase of the crystal that repeats the middle, and the displacement field adds the electrons' response to the film's field, by PBEsol's optical permittivity. A layer's offset is null where it lacks a fifth or more of the bulk's anions. A contact is a pair within 1.2 times the sum of its covalent radii, and isn't a bond where anions lie between two metals.", "known_errors": "These ideal interfaces miss our marks against measured ones, which are rough, oxidised and full of defects. Our 52 barriers with HSE06's edges are a mean of 0.6 eV (28%) off, counting three that we couldn't calculate as wholly wrong, and their changes between electrodes 0.47 eV (94%), with 71% of signs right. In GaN the Fermi level always came out too near the valence band, by up to 1.2 eV. In our own tests, HSE06 in the whole stack differed from its edges alone by a mean of 0.15 eV, and by up to 0.7 (25%). An electrode twice as thick moved two stacks' barriers by up to 0.07 eV (3%), and Quantum ESPRESSO matched VASP's PBEsol barriers to a mean of 0.01 eV (under 1%). The barriers' changes on switching also miss our mark. Eight are a mean of 0.7 eV (130%) from measured ones, which is worse than guessing no change. SrRuO₃'s screening length on BaTiO₃ is 2.1 and 3.4 times two measured ones. An electrode twice as thick moved two stacks' changes by 0.05 eV (14 and 10%). Faces of nearly the same energy can have very different barriers, and the search can miss a lower one. Between HfO₂, Hf₀.₅Zr₀.₅O₂ and ZrO₂ on one electrode, beyond the usual shift between those films, 30% of the barriers differed by over 0.25 eV (14% of their mean), and the worst by 2.5 eV, which can reverse the change on switching. So such a difference may come from the face that was found, and not from the film or electrode.", "numerical_checks": "The relaxation took 9 DFT points, and left a largest force of 0.038 eV/Å. With the faces' tails fitted, r²SCAN+rVV10's voltage across the film, as the top's barrier less the bottom's, is -0.69 V, where a plain line gives -0.65. A single point with spin ended with moments of up to 0.30 µB, on Ti, and an energy 0.097 eV a cell lower. A finer k-mesh moves PBEsol's barriers by up to 0.003 eV (0.1% of its gap), and the voltage across the film from -0.553 to -0.558 V (by 1%). Spin moves r²SCAN+rVV10's barriers by up to 0.036 eV (0.8% of its gap), and the voltage across the film from -0.694 to -0.656 V (by 5%).", "doubts": ["Some of these results are doubtful; see the notes after them."], "the_film's_bulk": {"lattice": "stress-free", "atoms_in_its_cell": 12, "that_cell's_r²SCAN+rVV10_edges_A": [5.269, 5.059, 5.081], "angles_deg": [90.0, 90.0, 90.0], "gaps_eV": {"r²SCAN+rVV10": 4.39, "PBEsol": 3.83, "LDA": 3.79, "RPBE": 3.93, "TASK": 5.1, "HSE06": 5.53}, "the_polar_phase's_r²SCAN+rVV10_polarisation_across_the_film_uC_per_cm2": 54.3, "its_PBEsol_optical_permittivity": 5.43}, "the_electrodes": {"crystal": "rock-salt TiN", "face": "Ti-ended TiN(111)", "r²SCAN+rVV10_bulk_a_b_c_A": [4.222, 4.222, 4.222], "principal_strains_to_fit_the_film_percent": [1.9, 1.7], "atomic_planes": 7, "atoms_in_its_first_plane": {"Ti": 10}}, "on_switching": {"about": "The downward state is the upward one inverted. Each polarity has its own lowest interfaces, so these include any change in their bonding or registry, which a real electrode may not follow. The effective screening length is ε₀ times the barrier's change over the displacement field's, and is negative where that bonding outweighs the imperfect screening.", "either_electrode": {"electron_barrier_with_the_polarisation_pointing_away_less_towards_it_eV": {"r²SCAN+rVV10": 0.69, "PBEsol": 0.55, "LDA": 0.53, "RPBE": 0.61, "TASK": 0.96, "the_methods_agree_in_sign": "yes", "PBEsol_on_a_finer_k-mesh": 0.56, "r²SCAN+rVV10_with_spin": 0.66}, "r²SCAN+rVV10_effective_screening_length_A": 0.066}}, "polarised_upwards": {"outcome": "It stays polar, with 89% of the bulk's polarisation across its middle.", "between_the_outermost_cation_planes_A": 22.66, "barriers_at_the_bottom_and_top_eV": {"HSE06's edges on r²SCAN+rVV10's line-up": {"for_electrons": [1.31, 0.62], "for_holes": [4.26, 4.95]}, "r²SCAN+rVV10": {"for_electrons": [0.9, 0.21], "for_holes": [3.53, 4.22]}, "PBEsol": {"for_electrons": [0.77, 0.21], "for_holes": [3.1, 3.65]}, "LDA": {"for_electrons": [0.75, 0.21], "for_holes": [3.08, 3.61]}, "RPBE": {"for_electrons": [0.79, 0.18], "for_holes": [3.18, 3.79]}, "TASK": {"for_electrons": [1.07, 0.11], "for_holes": [4.07, 5.03]}, "PBEsol_on_a_finer_k-mesh": {"for_electrons": [0.77, 0.21], "for_holes": [3.1, 3.65]}, "r²SCAN+rVV10_with_spin": {"for_electrons": [0.87, 0.21], "for_holes": [3.57, 4.22]}}, "upward_field_in_the_film_MV_per_cm": {"r²SCAN+rVV10": -3.1, "PBEsol": -2.4, "LDA": -2.4, "RPBE": -2.7, "TASK": -4.2}, "r²SCAN+rVV10_in_the_middle": {"upward_polarisation_of_its_structure_at_no_field_uC_per_cm2": 48.2, "upward_displacement_field_uC_per_cm2": 46.7, "strain_across_the_film_percent": 0.1}, "r²SCAN+rVV10_cation_planes_from_the_bottom": {"height_A": [0.0, 2.5, 5.05, 7.59, 10.14, 12.68, 15.22, 17.77, 20.34, 22.66], "cations'_offset_above_their_layer's_anions_A": [null, 0.24, 0.26, 0.26, 0.26, 0.26, 0.26, 0.25, 0.24, null], "that_offset_in_the_bulk_A": [0.29, 0.29, 0.29, 0.29, 0.29, 0.29, 0.29, 0.29, 0.29, 0.29], "states_at_the_Fermi_level_per_eV_and_cation": [0.23, 0.018, 0.0021, 0.00031, 0.00052, 0.0018, 0.0079, 0.078, 0.11, 0.34], "nearest_phase_of_each_pair_of_neighbouring_layers": ["polar upwards", "polar upwards", "polar upwards", "polar upwards", "polar upwards", "polar upwards", "polar upwards", "polar upwards", "polar upwards, but distorted"], "cations'_mean_Bader_charge_e": [2.21, 2.67, 2.68, 2.68, 2.68, 2.68, 2.68, 2.67, 2.63, 1.9]}, "r²SCAN+rVV10_interfaces": {"bottom": {"outermost_cations_to_the_electrode's_first_plane_A": 2.78, "that_plane's_buckling_A": 0.16, "outermost_non-metals'_heights_beyond_those_cations_A": {"O": [1.44, 1.47, 1.52, 1.54, 1.63, 1.65]}, "contacts_from_the_film_to_the_electrode": [{"pair": "O–Ti", "per_nm2": 22.5, "shortest_and_mean_A": [2.08, 2.15]}, {"pair": "Zr–Ti", "per_nm2": 26.3, "shortest_and_mean_A": [2.92, 3.46]}], "Bader_charge_of_the_electrode's_nearer_half_e_per_nm2": 5.91, "outermost_non-metals'_mean_Bader_charges_e": {"O": -1.41}, "search": "PET-MAD relaxed 192 structures, and DFT tried 4. In J/m² over the chosen one they had 0.03, 0.00, 0.02, 0.06 in r²SCAN+rVV10, roughly, and -0.03, 0.00, 0.00, 0.08 on PET-MAD."}, "top": {"outermost_cations_to_the_electrode's_first_plane_A": 2.6, "that_plane's_buckling_A": 0.28, "outermost_non-metals'_heights_beyond_those_cations_A": {"O": [1.28, 1.29, 1.32, 1.32, 1.52, 1.52]}, "contacts_from_the_film_to_the_electrode": [{"pair": "O–Ti", "per_nm2": 22.5, "shortest_and_mean_A": [2.01, 2.15]}, {"pair": "Zr–Ti", "per_nm2": 22.5, "shortest_and_mean_A": [2.74, 3.19]}], "the_film_is_reconstructed_here": "Its atoms under the outermost cations lie up to 0.7 Å from the bulk's sites.", "Bader_charge_of_the_electrode's_nearer_half_e_per_nm2": 5.72, "outermost_non-metals'_mean_Bader_charges_e": {"O": -1.42}, "search": "PET-MAD relaxed 192 structures, and DFT tried 4. In J/m² over the chosen one they had 0.04, 0.00, 0.00, 0.06 in r²SCAN+rVV10, roughly, and -0.00, 0.00, 0.04, 0.44 on PET-MAD."}}, "r²SCAN+rVV10_structure": {"formula": "O120Zr60Ti40N30", "cell_A": [[5.269, 0.0, 0.0], [0.0, 15.177, 0.0], [-1.372, -7.605, 35.108]], "only_these_atoms_are_printed": "those from 0.7 Å inside the outermost cations' planes to 3.7 Å outside", "atoms_x_y_z_A": "Ti 0.70 4.52 -2.87; Ti 3.34 3.02 -2.84; Ti 3.23 6.05 -2.82; Ti 3.31 12.16 -2.79; Ti 0.58 7.54 -2.77; Ti 0.70 10.53 -2.77; Ti 0.58 1.54 -2.76; Ti 3.20 9.07 -2.75; Ti 0.66 13.65 -2.72; Ti 3.32 0.01 -2.71; O 4.20 4.53 -1.65; O 1.54 3.09 -1.63; O 4.03 7.52 -1.54; O 1.47 6.03 -1.52; O 4.12 1.60 -1.47; O 1.42 8.94 -1.44; Zr 5.15 15.10 -0.04; Zr 2.49 7.57 -0.04; Zr 5.19 10.07 0.00; Zr 2.61 2.43 0.01; Zr 2.51 12.63 0.01; Zr 5.25 5.02 0.05; Zr 5.14 2.21 22.65; Zr 2.54 0.05 22.65; Zr 2.50 5.31 22.65; Zr 5.18 7.47 22.66; Zr 4.97 12.62 22.67; Zr 2.33 10.08 22.67; O 3.52 1.62 23.94; O 0.88 5.90 23.94; O 1.19 11.91 23.98; O 3.83 10.75 23.98; O 0.93 3.10 24.18; O 3.57 4.42 24.18; Ti 4.52 15.12 25.09; Ti 1.89 7.56 25.09; Ti 1.87 1.49 25.24; Ti 4.57 9.10 25.24; Ti 1.94 13.58 25.24; Ti 4.51 6.02 25.25; Ti 2.01 10.62 25.34; Ti 4.65 12.06 25.34; Ti 4.43 3.05 25.36; Ti 1.80 4.47 25.36; N 2.80 15.14 26.34; N 0.19 13.63 26.34; N 0.11 1.47 26.35; N 2.83 9.04 26.35; N 0.17 7.55 26.36"}}, "notes_on_the_results": {"doubts": ["In this stack, in r²SCAN+rVV10 a band edge at a face is within 0.3 eV of the Fermi level or past it, so carriers may spill into the film and screen it more than they would with the true gap.", "In this stack, the top face's electron barrier hardly rises from PBEsol to r²SCAN+rVV10, though the gap does, so electrons in the film probably pin it, and its value with HSE06's edges may be too high."]}, "run_times": ["r²SCAN+rVV10 relaxation of the film's bulk crystal in VASP (12 atoms): 608 s on 32 vCPUs (AMD EPYC).", "r²SCAN+rVV10, PBEsol, LDA, RPBE, TASK band edges of the film's bulk crystal in VASP (12 atoms): 92 s on 32 vCPUs (AMD EPYC).", "HSE06 band edges of the film's bulk crystal in VASP (12 atoms): 2,387 s on 32 vCPUs (AMD EPYC).", "r²SCAN+rVV10 Berry phases and PBEsol optical permittivity of the film's bulk crystal in VASP (12 atoms): 736 s on 32 vCPUs (AMD EPYC).", "r²SCAN+rVV10 relaxation of an electrode's bulk crystal in VASP (8 atoms): 752 s on 16 vCPUs (AMD EPYC).", "search for an interface's structure with the learned potential PET-MAD, 2 runs (142 atoms): 797 to 816 s each on 32 vCPUs (AMD EPYC).", "first relaxation of a capacitor with the learned potential PET-MAD, 8 runs (178 to 250 atoms): 15 to 28 s each on 8 vCPUs (AMD EPYC, Intel Xeon).", "r²SCAN+rVV10 relaxation of a capacitor in VASP, with steps from PET-MAD, 8 runs (178 to 250 atoms): 2,758 to 17,985 s each on 32 vCPUs (AMD EPYC, Intel Xeon).", "r²SCAN+rVV10 single point of a capacitor in VASP, with Bader charges by critic2 (250 atoms): 3,913 s on 32 vCPUs (AMD EPYC).", "PBEsol, LDA, RPBE single points of a capacitor in VASP (250 atoms): 3,231 s on 32 vCPUs (AMD EPYC).", "PBEsol single point of a capacitor in VASP (250 atoms): 3,928 s on 32 vCPUs (AMD EPYC).", "r²SCAN+rVV10 single point of a capacitor with spin in VASP (250 atoms): 6,870 s on 32 vCPUs (AMD EPYC).", "TASK single point of a capacitor in VASP (250 atoms): 3,658 s on 32 vCPUs (AMD EPYC).", "r²SCAN+rVV10 band edges and Berry phase of a crystal that repeats the film's middle in VASP (12 atoms): 99 s on 32 vCPUs (AMD EPYC)."]}